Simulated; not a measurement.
{"formula": "BiPO4", "space_group": "P3_121", "property": "second-order optical susceptibility", "method": {"name": "r²SCAN perturbation theory to third order, for the electrons at low frequency with the ions held", "program": "The DFT code, with our own scripts for the figures over directions", "known_error": "In our tests on 17 crystals with gaps over 1.5 eV in r²SCAN, a main entry was typically 15% from the one measured with infrared light and at worst 3 times it, in NaNO₂, and small entries were far rougher."}, "notes": ["The response has local fields but no excitons, and keeps r²SCAN's own gap, which is about 5.1 eV on its k-mesh, though a mesh can miss the band edges.", "d is half of χ⁽²⁾, in Voigt's notation with x along a and z along c. Symmetry, and Kleinman's at low frequency, gives the entries that aren't listed, and all change sign in the inverted crystal.", "A powder's d is Kurtz and Perry's root mean square over orientations, which ignores phase matching. The largest d is a size, without its sign.", "Miller's ratio is the powder's d over the cube of the mean linear susceptibility.", "The tests that give the known error had no compound of Bi.", "The values leave out spin–orbit coupling.", "The remaining notes are on the crystal's structure and ground state.", "A real form can lie above another if it is made at high pressure or temperature. DFT can also misrank two forms, as r²SCAN puts rutile above anatase, and hcp Co above bcc.", "With spin–orbit coupling a gap in r²SCAN is usually too narrow, so it needn't be nearer the real one than the gap without."], "caution": "The crystal's structure or ground state is in some doubt; see the notes after the results.", "structure": {"cell": {"a": 7.004, "c": 6.473}, "sites": [["Bi", "3a", 0.4847, 0, "1/3"], ["P", "3b", 0.4388, 0, "5/6"], ["O", "6c", 0.1231, 0.6237, 0.3268], ["O", "6c", 0.158, 0.3931, 0.0382]], "relaxed_in": "r²SCAN", "starting_structure": "a calculated one from the Materials Project"}, "values": {"powder_d_pm_per_V": 0.65, "largest_d_with_pump_and_harmonic_polarised_alike_pm_per_V": 0.95, "light_polarised_for_that_d": "along a", "d_pm_per_V": {"d11": 0.95}, "refractive_indices_for_light_polarised": {"across c": 1.815, "along c": 1.905}, "miller_ratio_pm_per_V": 0.047}, "ground_state": {"method": "r²SCAN", "program": "dft", "energy_above_hull_meV_per_atom": 10, "magnetic_order": "none"}, "notes_on_the_results": {"notes": ["The remaining notes are on the crystal's structure and ground state.", "The crystal lies 10 meV per atom above another structure of this formula, one from the Materials Project in space group P2_1/c.", "Without spin–orbit coupling, a wide gap in r²SCAN of an oxide of Bi is typically within about 10% of the measured edge of absorption."]}, "run_times": {"this_property": ["r²SCAN DFPT Raman tensors and χ⁽²⁾ with their ground state (18 atoms, 3×3×3 k-mesh, 4×4×4 k-mesh for the density and further k-points of its own for the field's response): 2.1 min on 16 vCPUs (Intel Xeon)."]}}